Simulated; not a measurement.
{"formula": "NbV4Fe5", "space_group": "P4/mmm", "property": "magnetic ground state among collinear orders", "method": {"name": "r²SCAN", "program": "dft", "known_error": "On metals of V to Ni other than oxides and halides in our tests, it told rightly whether a magnet has a net moment or is an antiferromagnet in 82 of 96, made strong magnets' net moments 14% too large on average, and gave moments to 13 of 22 that have no magnetic order. Its competing phases and elements may have used any of our builds. Put on one zero, their energies agreed within 0.13 meV per atom in nine of ten, but about one magnetic run in fifty ended in another state."}, "notes": ["The moments are spins alone, and a site's is that within a sphere whose radius is about 0.4 of its atom's shortest bond.", "A label such as V1 counts that element's sites, in the structure's order.", "The polarisation is averaged over about 0.1 eV.", "Moments that are too large can reverse the polarisation's sign, as they do in iron.", "r²SCAN puts the magnetic metals Cr, Fe and Co too low in energy beside many of their compounds, so one that has been made can seem unstable, most of all where that element is among its competing phases.", "In our tests r²SCAN made most magnetic metals' net moments too large, a few by over half. A weak moment can be several times too large, and even a large one may not be real."], "caution": "Some of these results are doubtful; see the notes after them.", "structure": {"cell": {"a": 2.941, "c": 15.07}, "sites": [["Nb", "1a", 0, 0, 0], ["V", "2g", 0, 0, 0.2068], ["V", "2g", 0, 0, 0.4023], ["Fe", "1d", 0.5, 0.5, 0.5], ["Fe", "2h", 0.5, 0.5, 0.1154], ["Fe", "2h", 0.5, 0.5, 0.3056]], "relaxed_in": "r²SCAN", "starting_structure": "a calculated one from the Alexandria database"}, "values": {"magnetic_order": "ferrimagnetic", "kind_of_order_is_decided_in_this_method": true, "net_moment_μB_per_formula_unit": 4.8, "magnetisation_T": 0.43, "site_moments_μB": {"Nb": -0.19, "V1": -1.27, "V2": -1.34, "Fe1": 2.47, "Fe2": 2.25, "Fe3": 2.43}, "spin_polarisation_at_fermi_level_percent": 20, "list_of_orders": [{"order": "the ground state's order (spins opposed in all of the Fe2–V1 pairs at 2.49 Å, all of the Fe3–V2 pairs at 2.54 Å, all of the Fe3–V1 pairs at 2.56 Å, none of the Fe1–Fe3 pairs at 2.93 Å and none of the Fe2–Fe2 pairs at 3.48 Å)", "energy_meV_per_magnetic_atom": 0}, {"order": "spins opposed in all of the Fe2–V1 pairs at 2.49 Å, all of the Fe3–V2 pairs at 2.54 Å, all of the Fe3–V1 pairs at 2.56 Å, none of the Fe1–Fe3 pairs at 2.93 Å and all of the Fe2–Fe2 pairs at 3.48 Å", "energy_meV_per_magnetic_atom": 7.3}, {"order": "spins opposed in all of the Fe2–V1 pairs at 2.49 Å, all of the Fe3–V2 pairs at 2.54 Å, half of the Fe3–V1 pairs at 2.56 Å, none of the Fe1–Fe3 pairs at 2.93 Å and all of the Fe2–Fe2 pairs at 3.48 Å", "energy_meV_per_magnetic_atom": 29}]}, "ground_state": {"method": "r²SCAN", "program": "dft", "energy_above_hull_meV_per_atom": 79}, "notes_on_the_results": {"notes": ["By their coarse meshes of k-points, the list's energies can be several meV off.", "Spins are opposed in all of the Fe2–V1 pairs at 2.49 Å and in all of the Fe3–V2 pairs at 2.54 Å.", "This is the lowest state found from 87 collinear starts. The list's distances and energies, per V or Fe atom, are from rougher runs with fewer k-points, on the structure relaxed from parallel spins. Some spins of a parallel start turned over by themselves, so there is no relaxed parallel state to compare with. The list leaves out further states, from +32 up."]}}